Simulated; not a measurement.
{"formula": "CsSrMnBr5", "space_group": "C2/c", "property": "magnetic ground state among collinear orders", "method": {"name": "r²SCAN+U+rVV10 (U = 1.7 eV on Mn)", "program": "dft", "known_error": "On oxides and halides with a U in our tests, it told rightly whether a magnet has a net moment or is an antiferromagnet in 158 of 184, missed measured ordered moments by 0.3 μB on average, and gave an order to 10 of 11 that really have none. Its competing phases and elements may have used any of our builds. Put on one zero, their energies agreed within 0.13 meV per atom in nine of ten, but about one magnetic run in fifty ended in another state."}, "notes": ["The moments are spins alone, and a site's is that within a sphere whose radius is about 0.4 of its atom's shortest bond.", "In our tests on five chlorides and bromides, the gap in r²SCAN with a U was up to 1.5 eV too narrow."], "caution": "Some of these results are doubtful; see the notes after them.", "values": {"magnetic_order": "ferromagnetic", "kind_of_order_is_decided_in_this_method": false, "net_moment_μB_per_formula_unit": 5.0, "magnetisation_T": 0.19, "site_moments_μB": {"Mn": 4.44}, "list_of_orders": [{"order": "spins opposed in all of the Mn–Mn pairs at 5.86 Å and none at 7.19 Å", "energy_meV_per_magnetic_atom": -0.2}, {"order": "spins opposed in half of the Mn–Mn pairs at 5.86 Å and half at 7.19 Å", "energy_meV_per_magnetic_atom": -0.2}, {"order": "spins opposed in none of the Mn–Mn pairs at 5.86 Å and all at 7.19 Å", "energy_meV_per_magnetic_atom": -0.2}, {"order": "spins opposed in half of the Mn–Mn pairs at 5.86 Å and none at 7.19 Å", "energy_meV_per_magnetic_atom": -0.2}, {"order": "parallel spins", "energy_meV_per_magnetic_atom": 0}]}, "structure": {"cell": {"a": 9.701, "b": 13.291, "c": 10.471, "beta": 112.64}, "sites": [["Cs", "4e", 0, 0.3547, 0.25], ["Sr", "4a", 0, 0, 0], ["Mn", "4e", 0, 0.6856, 0.25], ["Br", "4e", 0, 0.0948, 0.25], ["Br", "8f", 0.1171, 0.2098, 0.6187], ["Br", "8f", 0.179, 0.4226, 0.9426]], "relaxed_in": "r²SCAN+U+rVV10 (U = 1.7 eV on Mn)", "starting_structure": "a calculated one from the Alexandria database"}, "ground_state": {"method": "r²SCAN+U+rVV10", "program": "dft", "energy_above_hull_meV_per_atom": 91}, "notes_on_the_results": {"notes": ["By their coarse meshes of k-points, the list's energies can be several meV off.", "The lowest orders that were compared lie within 1 meV per magnetic atom of each other, so in this method the crystal would order only below about 10 K, if at all, unless other pairs of spins couple more strongly.", "The magnetic order is undecided, since the lowest states are too close to rank with confidence. One of them has opposed spins and no net moment, and the values are for another.", "No state is clearly lower than this one, of those found from nine collinear starts. The list's distances and energies, per Mn, are from rougher runs with fewer k-points, on the structure relaxed from parallel spins. With the two compared states relaxed and with the full k-points, the lowest of them lies 0.1 meV per Mn below this state, which is too little to count. The gap depends on the order: in r²SCAN+U+rVV10 and on the same k-points, another state, with opposed spins and no net moment, has a gap that is 0.30 eV wider. The list leaves out further states, from −0.1 up."]}}